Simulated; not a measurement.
{"step": "H2O* + O* → 2 OH*", "face": "Pt(111)", "about": "Part of a network of reactions for the thermal atomic layer deposition of Pt on itself. The slab was cut from the crystal at rev-vdW-DF2's lattice (a = 3.954 Å), and is 6.8 Å thick, with its lowest 50% of atoms held. In rev-vdW-DF2's tests of this slab with Cl, CO and an adatom, a finer k-mesh than the energies' moved an energy of adsorption by up to 0.02 eV (1.5%), a wider cell (where the site was the same) by 0.03 eV (1.7%), and more held layers by 0.04 eV (2.7%), where the percentages are of those energies' mean size.", "method": "Plane-wave PAW DFT in our DFT code. rev-vdW-DF2 made the structures and vibrations, from starts that learned potentials proposed, and r²SCAN+rVV10, optB88-vdW and RPBE are single points on those structures. optB88-vdW is close kin to rev-vdW-DF2, so their agreement shows little, and RPBE has no dispersion, so it binds large fragments too weakly. A star marks what is adsorbed. Each fragment is alone in its cell on a clean face, where a film that grows is crowded and rough. Energies are electronic, with no zero-point energy unless they say so. The slab is Pt76, with its lowest 38 atoms held, in a cell of 1.29 nm² by 22.5 Å, with a dipole correction. Its k-mesh is 2×2 shifted for structures and 3×3 shifted for energies, which are extrapolated from a Gaussian smearing of 0.2 eV. Each energy had a search for lower electronic states. rev-vdW-DF2's also tested for a magnet, and the other methods have spin only where it found one. Wavenumbers are with the slab held still, so by the reduced mass the stretch of a bond to one of its atoms is too low, by up to about half where that atom is much the lighter. Reactants and products are each at their lowest found, and apart, from runs that aren't among those timed here. Atoms count as bonded within 1.22 times the sum of their covalent radii plus 0.1 Å, and hollows of different stacking aren't told apart.", "search": "The learned potential PET-MAD began 18 scans and 40 guesses with the bonds half made, and refined the lowest, which it also tried at 24 other places. Another learned potential climbed from 32 copies of the lowest tops. DFT tried 1 of the lowest paths, and a lower one may exist. Moves between sites and conformers are taken to be faster than the step. One calculator jumped between all these structures, which is the likely cause of any warning on its trajectory's energy.", "known_errors": ["Against 15 barriers of small molecules on Ru, Rh, Ir and NiAl, derived from measurements (three are those of functionals that match molecular beams, one of them RPBE), the mean absolute error was 0.41 eV (46% of the mean size) in rev-vdW-DF2, 0.50 (55%) in r²SCAN+rVV10, 0.35 (39%) in optB88-vdW and 0.16 (18%) in RPBE. On average rev-vdW-DF2 put the 7 from the gas 0.56 eV (77%) too low, the 5 splittings on the surface 0.29 eV (31%) too low and the 3 recombinations 0.28 eV (22%) too high. In rev-vdW-DF2, 29 differences between them of over 0.2 eV (0.87 on average) were 58% off, and 86% had the right sign. So rev-vdW-DF2 missed our pass mark (0.2 eV and 25%, with differences under 50% off and 85% right in sign). RPBE met it. Trends between faces are barely tested. No measured case had a halogen, a precursor or a large ligand, or was on Mo or a silicide.", "A random 162 steps were searched again on PET-MAD alone, about three times as hard and from another seed. In rev-vdW-DF2 its top was over 0.1 eV lower (about 14% of a typical barrier) in 24, and that much higher in 11. Only 10 of the lower ones were converged saddles that lead to the products, and those were at most 0.5 eV lower.", "As a test of the program alone, VASP made r²SCAN+rVV10 single points on the same structures for 1099 steps of smaller fragments without spin. Its barriers differed from our DFT code's by a mean 0.004 eV (0.6% of their mean size), and by at most 0.03."], "outcome": "The top is a saddle that was converged on DFT's forces, with a negative curvature along its mode. DFT relaxations from its two sides gave the structures before and after it. Those could stop at 0.05 eV/Å, so either may be a shelf and no true minimum.", "top_above_the_reactants_eV": {"rev-vdW-DF2": 0.33, "r²SCAN+rVV10": 0.36, "optB88-vdW": 0.35, "RPBE": 0.4, "range": "0.07 eV, 19% of their mean size (0.03 eV without RPBE)"}, "reaction_energy_eV": {"rev-vdW-DF2": 0.62, "r²SCAN+rVV10": 0.6, "optB88-vdW": 0.62, "RPBE": 0.71, "range": "0.11 eV, 17% of their mean size (0.02 eV without RPBE)", "signs": "agree"}, "rates": {"about": "By transition-state theory, at kT/h over the highest in free energy of the top and the two sides, with no tunnelling, diffusion or count of equivalent paths. Where two fragments meet, a constant is per site, and is to be multiplied by both coverages. The adsorbate's atoms vibrate harmonically on a rigid slab, with imaginary modes and those under 50 cm⁻¹ raised to that, which understates the entropy of what is loosely bound.", "°C": [200, 300, 400], "forward": {"rev-vdW-DF2_zero_point_change_to_the_top_eV": -0.08, "rev-vdW-DF2_prefactor_over_the_top_at_300_°C_per_s": "1.8e+11", "log10_rate_constant_per_s": {"rev-vdW-DF2": [5.1, 6.2, 7.1], "r²SCAN+rVV10": [5.3, 6.4, 7.2], "optB88-vdW": [5.0, 6.2, 7.1], "RPBE": [4.1, 5.5, 6.4], "range": [1.2, 0.9, 0.8], "range_without_RPBE": [0.3, 0.2, 0.1]}}, "backward": "In every method its free energy only falls, so it's at the theory's ceiling of kT/h, about 1e13 per s."}, "in_rev-vdW-DF2": {"apart": {"H2O*": "O to 1 Pt", "O*": "O to 3 Pt", "OH*": "O to 2 Pt"}, "along_the_path": {"before": {"eV_against_the_top_on_the_structures_mesh": -0.02, "parting_O1–H3_Å": 1.04, "forming_H3–O4_Å": 1.5, "bonded": "O to 1 Pt; O to 2 Pt"}, "top": {"eV_against_the_top_on_the_structures_mesh": 0.0, "parting_O1–H3_Å": 1.18, "forming_H3–O4_Å": 1.24, "bonded": "O to 1 Pt; O to 2 Pt"}, "after": {"eV_against_the_top_on_the_structures_mesh": -0.05, "parting_O1–H3_Å": 1.49, "forming_H3–O4_Å": 1.04, "bonded": "O to 1 Pt; O to 2 Pt"}}, "at_the_top": {"bonds_to_the_slab_Å": {"O1–Pt(s)": [2.11], "O4–Pt(s)": [2.04, 2.04]}, "own_bonds_Å": {"O1–H2": 0.98, "O1–H3": 1.18, "H3–O4": 1.24}, "bader_charge_e": -0.67, "bader_charges_e": {"O1": -1.01, "H2": 0.56, "H3": 0.61, "O4": -0.83}, "work_function_eV": {"clean": 5.95, "with_it": 5.8}, "d_band_centre_of_the_bonded_atoms_when_clean_eV": -2.18, "largest_move_of_a_slab_atom_Å": 0.19, "wavenumbers_cm-1": "647i 132 172 336 419 473 574 693 805 1330 1525 3631", "structure_Å": "O1 0.00 0.00 2.11; H2 0.50 0.76 2.47; H3 0.73 -0.92 1.98; O4 1.42 -1.85 1.52; Pt(s) -0.15 0.28 0.02; Pt(s) 2.62 -1.04 0.07; Pt(s) 0.31 -2.76 0.08"}}, "notes": ["In rev-vdW-DF2, r²SCAN+rVV10, optB88-vdW, RPBE the top lies below the reactants or the products, so the barrier is only the rise to the higher of those."], "notes_on_the_results": {"doubts": ["The minimum just after the top lies 0.36 eV below the products apart, so the way back from there is that much higher."]}, "run_times": ["a search for a fragment's poses with the learned potential PET-MAD (79 atoms): 161 s on 16 vCPUs (Intel Xeon).", "a search for a step's saddles with the learned potential PET-MAD (80 atoms): 967 s on 16 vCPUs (Intel Xeon).", "rev-vdW-DF2 search for a saddle and its ends in our DFT code, with the learned potential PET-MAD choosing the steps (80 atoms): 342 s on 16 vCPUs (Intel Xeon).", "rev-vdW-DF2 relaxation of a slab in our DFT code (76 atoms): 85 s on 16 vCPUs (Intel Xeon).", "rev-vdW-DF2 single point on a slab in our DFT code, with a search for lower electronic states, 3 runs (76 to 80 atoms): 46 to 528 s each on 16 vCPUs (AMD EPYC, Intel Xeon).", "r²SCAN+rVV10 single point on a slab in our DFT code, with a search for lower electronic states, 2 runs (76 to 80 atoms): 208 to 351 s each on 16 vCPUs (AMD EPYC).", "optB88-vdW single point on a slab in our DFT code, with a search for lower electronic states, 2 runs (76 to 80 atoms): 71 to 160 s each on 16 vCPUs (AMD EPYC, Intel Xeon).", "RPBE single point on a slab in our DFT code, with a search for lower electronic states, 2 runs (76 to 80 atoms): 78 to 110 s each on 16 vCPUs (AMD EPYC, Intel Xeon).", "searches for saddles and their ends with a learned potential, and not DFT (80 atoms): 17 s on one shared H100.", "rev-vdW-DF2 force constants of an adsorbate by finite differences in our DFT code (80 atoms): 477 s on 16 vCPUs (AMD EPYC)."]}